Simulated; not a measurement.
{"reaction": "[CeF(H₂O)₇]³⁺ + F⁻ ⇌ [CeF₂(H₂O)₆]²⁺ + H₂O", "what": "Binding of F⁻, to give Ce(IV) with 2 × fluoride, at a net charge of +2", "ligand": {"name": "fluoride", "as_a_neutral_molecule": "HF", "SMILES_without_its_movable_protons,_and_with_its_donors_numbered": "[F-:1]"}, "about": "An equilibrium in water at 25 °C and infinite dilution, of the sort that decides what wet etches, cleans and polishes dissolve and keep in solution. A complex here has one central atom, and is given in its lowest form found, with whatever number of bound waters that has. Ions and ligands are crossed to fill series, so many of these species would really precipitate, polymerise or react further, or form too slowly to be seen, and none of that is considered.", "series": ["Binding of F⁻, to give M(IV) with 2 × fluoride, at a net charge of +2", "Binding of L, with a charge of −1, to give Ce(IV) with 2 × L, at a net charge of +2", "Binding of F⁻, to give Ce(IV) with n × fluoride, at a net charge of +4 − n"], "method": {"solvent": "There are two models of the water, both inside a continuum. The fuller one gives each solute 12 explicit outer waters, beyond any that are bound to its centre. The other has no outer waters. The continuum has no hydrogen bonds, and hydrates small or highly charged ions too weakly, so without outer waters a reaction that neutralises charge is often too favourable by many powers of ten.", "structures": "The learned potential OrbMol-v2, with a cheap continuum and corrections from DFT, searched the number of bound waters, the donors, the protons' places, the shape and the conformation. The lowest forms were then relaxed in B3LYP-D4 by PySCF, in C-PCM water with SMD's radii, with def2-SVP on H to F, def2-TZVP on heavier atoms (less the main groups' f functions), and diffuse functions on N, chalcogens and halogens. They were ranked by their free energy in ωB97M-V, the main method, less 8 kJ/mol for each bound water, which is our estimate of its gain from outer waters. The lowest was given outer waters, as were any close second and any likely form with one or two more bound waters, which may last only among outer ones. The lowest of those was then taken, by that method and the potential's vibrations, or by DFT's own where those were in doubt. It's used in every method. The model with no outer waters uses the form from which that cluster was begun, which needn't be its own lowest. Except under its clusters, a species is described below as it is with no outer waters.", "outer_waters": "The learned potential searched about 250 arrangements of the outer waters on that form, and B3LYP-D4 relaxed the whole of the likeliest cluster in which the solute keeps its protons and ligands. Its vibrations are from one-sided differences of DFT's forces, less the potential's estimate of their anharmonic error. A solute X has the chemical potential of X(H₂O)₁₂, less that of (H₂O)₁₂ at a twelfth of the liquid's concentration. One minimum so stands for the liquid's many arrangements. Bound waters may come off as it relaxes, which leaves more than 12 outer ones, and those further ones are subtracted at water's own chemical potential. The solute's conformation isn't searched again among the waters, so it may keep an inner hydrogen bond that they would really open. A free ligand, or an ion with only water's ligands, usually has the mean of two or three independent searches. Any CCSD(T) value with outer waters is ωB97M-V's, plus what CCSD(T) changes in the reaction without them, in which each proton is for this counted as H₃O⁺ less H₂O. There is none if a species has another form among the waters.", "free_energies": "All methods share the terms for nuclear motion: a rigid rotor with B3LYP-D4's unscaled harmonic vibrations, from differences of its forces, with Grimme's free-rotor entropy for modes under about 100 cm⁻¹. Small imaginary wavenumbers, which waters' nearly free turns often give, count as real. The terms include the spin's multiplicity and the symmetry number, which for a complex and its clusters is that of its donors on the nearest ideal polyhedron, halved if it's chiral and its ligand isn't. A linear complex has the whole molecule's, if that is larger. Other forms, conformers and orbital degeneracy aren't counted. Solutes are at 1 mol/L, and water is the pure liquid.", "stand_ins": "So it searched again, with a closed-shell element standing in for the centre, for the forms and outer waters of [CeF(H₂O)₇]³⁺, and for the forms and outer waters of [CeF₂(H₂O)₇]²⁺. DFT relaxed both results with the real element, and the second was taken if it was clearly lower or a new form.", "energies": "Final energies are single points by PySCF, in the def2-TZVPD basis with density fitting, in SMD's continuum of water at 25 °C, with SMD18's radii for Br and I and at least 2 Å for each metal. Elements past Kr have def2's scalar-relativistic core potentials, and there is no other relativity, no spin–orbit coupling and no counterpoise correction. The second continuum is C-PCM, with 1.2 times the van der Waals radii (1.32 Å for H, and at least 2.4 Å for metals) and no surface tensions. The values in a vacuum are on the same structures. There most ions with two or more negative charges don't bind their last electrons, which only the basis holds in. Ce has def2-TZVP, with no diffuse functions.", "water": "With outer waters, a water molecule's chemical potential is the step from (H₂O)₁₂ to (H₂O)₁₃, by the means of about 16 searches of each. Without them, it's that of one molecule in the continuum, at 55.34 mol/L.", "properties": "Charges, spins and Wiberg's bond orders are of ωB97M-V's orbitals in SMD, in intrinsic atomic orbitals that are built on the free atoms' Hartree–Fock orbitals. The frontier levels are that calculation's too, where the lowest empty one is often a diffuse state, and the dipole is about the centre of mass.", "tests": "Of 464 species that were searched again with twice the starts, 13 came out over 14 kJ/mol lower with outer waters, which is 2.5 powers of ten in a constant, and 13 as much higher. The largest fall was 25 kJ/mol. Of 925 searches of outer waters on ions that had several, 1 ended over 25 kJ/mol above their middle one, or the lower of two. Such a stray is left out, but wouldn't be noticed in a complex with a ligand, which nearly always has only one. In 189 reactions with no outer waters, ωB97M-V/def2-QZVPPD was 2.9 kJ/mol from the main method on average (4.2% of their free energies' mean size). In 189 reactions with no outer waters, ωB97M-V by Psi4 was 0.9 kJ/mol from the main method on average (1.3% of their free energies' mean size).", "runs": "The runs below include those on rival forms, whose warnings needn't apply to the forms that are used."}, "results": [{"model": "with 12 outer waters", "equation": "[CeF(H₂O)₇]³⁺ + F⁻ ⇌ [CeF₂(H₂O)₆]²⁺ + H₂O", "known_error": "Against 553 binding constants that were measured, or follow from measured constants, ωB97M-V's values with 12 outer waters were 2.5 powers of ten off on average (50% of their mean size), with a mean error of +1.8. The other methods' average misses were: PBE0-D3(BJ) 3.3, r²SCAN-D4 2.9, CCSD(T) 2.5 (on 131). Between like-charged cases that differ only in the ion or the ligand, the 2741 changes were off by 67% of their measured mean size, and 92% of the 1754 of a power of ten or more had the right sign. Within one oxidation state, the 2708 changes were off by 67% of their measured mean size, and 92% of the 1736 of a power of ten or more had the right sign. The check of ωB97M-V, whose marks were 2 powers of ten, 50% and 85%, was missed. For the 270 with a ligand that we class, like this one, as binding by one donor, the mean error was +0.3, with a standard deviation of 1.9. For the 51 with this case's charges, the mean error was +0.3, with a standard deviation of 2.1. For the 44 with this ligand, the mean error was +0.1, with a standard deviation of 1.5. Too few have this ion to give an error for those.", "scatter": "Independent searches of one solute's outer waters scatter by about 6 kJ/mol, which here is a standard deviation of about 1.5 in the value.", "log₁₀ K of binding": {"ωB97M-V": 8.5, "PBE0-D3(BJ)": 8.4, "r²SCAN-D4": 8.2}, "agreement": "The 3 methods agree in sign, and span 0.3, or 4% of ωB97M-V's value. They share the structures and the model of the water, whose errors aren't in that spread."}, {"model": "with no outer waters", "equation": "[CeF(H₂O)₇]³⁺ + F⁻ ⇌ [CeF₂(H₂O)₇]²⁺", "known_error": "Against 553 binding constants that were measured, or follow from measured constants, ωB97M-V's values with no outer waters were 9.3 powers of ten off on average (185% of their mean size), with a mean error of +9.3. The other methods' average misses were: PBE0-D3(BJ) 10.0, r²SCAN-D4 10.1, LC-ωPBE-D3(BJ) 10.4, CCSD(T) 9.1 (on 188). Between like-charged cases that differ only in the ion or the ligand, the 2741 changes were off by 121% of their measured mean size, and 93% of the 1754 of a power of ten or more had the right sign. Within one oxidation state, the 2708 changes were off by 120% of their measured mean size, and 93% of the 1736 of a power of ten or more had the right sign. The check of ωB97M-V, whose marks were 2 powers of ten, 50% and 85%, was missed. For the 270 with a ligand that we class, like this one, as binding by one donor, the mean error was +6.9, with a standard deviation of 5.1. For the 51 with this case's charges, the mean error was +10.5, with a standard deviation of 5.4. For the 44 with this ligand, the mean error was +14.4, with a standard deviation of 3.7. Too few have this ion to give an error for those.", "log₁₀ K of binding": {"ωB97M-V": 23.3, "PBE0-D3(BJ)": 22.7, "r²SCAN-D4": 25.2, "LC-ωPBE-D3(BJ)": 21.8}, "agreement": "The 4 methods agree in sign, and span 3.4, or 15% of ωB97M-V's value. They share the structures and the model of the water, whose errors aren't in that spread.", "in_another_continuum": {"ωB97M-V in C-PCM": 33.1}}], "free_energy's_parts_kJ_per_mol": {"ωB97M-V energy in a vacuum": -1444.0, "ωB97M-V SMD solvation": 1277.3, "B3LYP-D4 nuclear motion, with spin and symmetry": 33.5, "total with no outer waters": -133.2, "ωB97M-V change to the model with outer waters": 84.4, "total with 12 outer waters": -48.8}, "species": [{"species": "[CeF(H₂O)₇]³⁺", "spin": "singlet", "coordination_number": 8, "shape": "square antiprismatic", "bonds_to_the_centre": [{"donor": "F", "B3LYP-D4_lengths_Å": [2.047], "ωB97M-V_bond_orders": [1.11]}, {"donor": "H₂O", "B3LYP-D4_lengths_Å": [2.435, 2.445, 2.447, 2.45, 2.464, 2.467, 2.474], "ωB97M-V_bond_orders": [0.44, 0.44, 0.43, 0.43, 0.42, 0.42, 0.41]}], "ωB97M-V_charges_e": {"Ce": 1.58, "F": -0.34, "H₂O, on average": 0.25}, "most_positive_proton": {"on": "O", "ωB97M-V_charge_e": 0.445, "B3LYP-D4_bond_length_Å": 0.972}, "ωB97M-V_levels_eV": {"highest filled": -12.682, "lowest empty": -3.069}, "ωB97M-V_dipole_D": 14.67, "ωB97M-V_SMD_solvation_energy_kJ_per_mol": -1959.4, "B3LYP-D4_zero_point_energy_kJ_per_mol": 448.8, "symmetry_number": 1, "searched": {"relaxations by the learned potential": 396, "constitutions ranked by DFT": 25, "forms that DFT began to relax": 12}, "other_forms": [{"form": "[CeF(H₂O)₈]³⁺", "spin": "singlet", "shape": "tricapped trigonal prismatic", "donors": {"F": 1, "H₂O": 8}, "free_energy_above_it_with_no_outer_waters_kJ_per_mol": {"ωB97M-V": 2.8, "PBE0-D3(BJ)": 8.7, "r²SCAN-D4": 0.2, "LC-ωPBE-D3(BJ)": 11.0}}, {"form": "[CeF(H₂O)₆]³⁺", "spin": "singlet", "shape": "pentagonal bipyramidal", "donors": {"F": 1, "H₂O": 6}, "free_energy_above_it_with_no_outer_waters_kJ_per_mol": {"ωB97M-V": 14.9, "PBE0-D3(BJ)": 10.0, "r²SCAN-D4": 19.3, "LC-ωPBE-D3(BJ)": 7.3}}], "forms_compared_with_outer_waters": {"about": "Each is from its own search, and as DFT left it. Their free energies are by ωB97M-V and the learned potential's vibrations, and are unsure by about 10 kJ/mol. ", "forms": [{"form": "[CeF(H₂O)₇]³⁺", "spin": "singlet", "shape": "square antiprismatic", "donors": {"F": 1, "H₂O": 7}, "free_energy_kJ_per_mol": 0}, {"form": "[CeF(H₂O)₇]³⁺", "spin": "singlet", "shape": "dodecahedral", "donors": {"F": 1, "H₂O": 7}, "free_energy_kJ_per_mol": 3}]}, "its_clusters_with_outer_waters": [{"hydrogen_bonds_given_to_the_outer_waters": 12, "hydrogen_bonds_taken_from_them": 1, "ωB97M-V_charge_on_them_e": 0.83, "B3LYP-D4_bonds_to_the_centre_Å": {"F": [2.071], "H₂O": [2.344, 2.422, 2.443, 2.504, 2.505, 2.507, 2.508]}, "ωB97M-V_chemical_potential_less_that_with_no_outer_waters_kJ_per_mol": -41.8}]}, {"species": "F⁻", "spin": "singlet", "ωB97M-V_most_negative_donor's_charge_e": -1.0, "ωB97M-V_levels_eV": {"highest filled": -10.196, "lowest empty": 3.901}, "ωB97M-V_dipole_D": 0.0, "ωB97M-V_SMD_solvation_energy_kJ_per_mol": -358.7, "B3LYP-D4_zero_point_energy_kJ_per_mol": 0.0, "symmetry_number": 1, "its_clusters_with_outer_waters": [{"hydrogen_bonds_given_to_the_outer_waters": 0, "hydrogen_bonds_taken_from_them": 5, "ωB97M-V_charge_on_them_e": -0.36, "ωB97M-V_chemical_potential_less_that_with_no_outer_waters_kJ_per_mol": -73.5}, {"hydrogen_bonds_given_to_the_outer_waters": 0, "hydrogen_bonds_taken_from_them": 4, "ωB97M-V_charge_on_them_e": -0.35, "ωB97M-V_chemical_potential_less_that_with_no_outer_waters_kJ_per_mol": -68.4}, {"hydrogen_bonds_given_to_the_outer_waters": 0, "hydrogen_bonds_taken_from_them": 4, "ωB97M-V_charge_on_them_e": -0.33, "ωB97M-V_chemical_potential_less_that_with_no_outer_waters_kJ_per_mol": -70.5}]}, {"species": "[CeF₂(H₂O)₇]²⁺", "spin": "singlet", "coordination_number": 9, "shape": "tricapped trigonal prismatic", "bonds_to_the_centre": [{"donor": "F", "B3LYP-D4_lengths_Å": [2.08, 2.085], "ωB97M-V_bond_orders": [1.01, 1.0]}, {"donor": "H₂O", "B3LYP-D4_lengths_Å": [2.512, 2.532, 2.537, 2.555, 2.576, 2.595, 2.601], "ωB97M-V_bond_orders": [0.37, 0.35, 0.35, 0.34, 0.32, 0.3, 0.31]}], "ωB97M-V_charges_e": {"Ce": 1.45, "F, on average": -0.4, "H₂O, on average": 0.19}, "most_positive_proton": {"on": "O", "ωB97M-V_charge_e": 0.433, "B3LYP-D4_bond_length_Å": 0.972}, "ωB97M-V_levels_eV": {"highest filled": -12.269, "lowest empty": -2.339}, "ωB97M-V_dipole_D": 21.18, "ωB97M-V_SMD_solvation_energy_kJ_per_mol": -1040.8, "B3LYP-D4_zero_point_energy_kJ_per_mol": 455.7, "symmetry_number": 1, "searched": {"relaxations by the learned potential": 396, "constitutions ranked by DFT": 27, "forms that DFT began to relax": 15}, "other_forms": [{"form": "[CeF₂(H₂O)₆]²⁺", "spin": "singlet", "shape": "dodecahedral", "donors": {"F": 2, "H₂O": 6}, "free_energy_above_it_with_no_outer_waters_kJ_per_mol": {"ωB97M-V": -20.6, "PBE0-D3(BJ)": -25.8, "r²SCAN-D4": -17.5, "LC-ωPBE-D3(BJ)": -28.4}}], "B3LYP-D4_harmonic_wavenumbers_cm⁻¹": "55 59 80 90 102 111 117 123 129 136 140 145 150 159 167 173 182 191 198 210 216 229 233 237 246 248 256 270 276 315 363 365 403 410 413 422 437 478 491 507 515 525 530 549 590 1551 1558 1563 1567 1570 1578 1586 3729 3741 3742 3744 3745 3746 3754 3808 3822 3823 3824 3826 3827 3836", "B3LYP-D4_atoms_Å": "Ce 0.000 0.000 0.000; F -1.411 -1.444 -0.501; F -0.481 0.909 -1.813; O -2.311 1.040 0.326; O 0.694 -2.271 0.999; O 1.293 -1.425 -1.615; O -0.786 -0.214 2.403; O 2.044 1.223 -1.044; O 2.079 0.014 1.552; O 0.135 2.326 0.991; H -2.288 1.929 0.717; H -2.920 0.528 0.883; H 1.237 -2.166 1.797; H -0.047 -2.843 1.255; H 2.097 -0.958 -1.898; H 1.595 -2.241 -1.181; H -1.256 0.555 2.766; H -0.075 -0.413 3.035; H 1.783 1.911 -1.677; H 2.691 1.639 -0.453; H 2.913 -0.195 1.100; H 2.217 0.889 1.951; H 0.070 2.366 1.960; H 0.946 2.809 0.761", "its_clusters_with_outer_waters": [{"its_form_in_this_cluster": {"form": "[CeF₂(H₂O)₆]²⁺", "spin": "singlet", "shape": "square antiprismatic", "donors": {"F": 2, "H₂O": 6}}, "hydrogen_bonds_given_to_the_outer_waters": 12, "hydrogen_bonds_taken_from_them": 4, "ωB97M-V_charge_on_them_e": 0.66, "B3LYP-D4_bonds_to_the_centre_Å": {"F": [2.093, 2.096], "H₂O": [2.471, 2.472, 2.487, 2.489, 2.542, 2.543]}, "ωB97M-V_chemical_potential_less_that_with_no_outer_waters_kJ_per_mol": -28.2}], "the_first_cluster's_B3LYP-D4_atoms_Å": "Ce 0.000 0.000 0.000; F -1.081 -1.671 -0.649; F -0.382 0.964 -1.821; O -2.393 0.638 0.234; O 0.700 -2.009 1.392; O 1.598 -1.009 -1.593; O -0.417 0.445 2.395; O 3.231 1.267 -1.593; O 2.278 0.460 0.891; O 0.299 2.505 0.320; H -2.500 1.588 0.483; H -2.767 0.107 0.977; H 1.121 -1.720 2.232; H -0.090 -2.558 1.657; H 2.256 -0.312 -1.818; H 2.106 -1.759 -1.175; H -0.883 1.229 2.796; H 0.289 0.146 3.015; H 2.778 2.090 -1.874; H 2.934 1.146 -0.663; H 3.038 -0.163 1.036; H 2.322 1.177 1.569; H 0.886 2.700 1.095; H 0.738 2.915 -0.467; O 2.777 -2.990 -0.194; H 3.493 -2.455 0.218; H 2.028 -2.870 0.429; O 0.603 2.815 4.722; H -0.317 2.701 4.390; H 0.760 2.047 5.292; O -1.516 -3.388 2.093; H -2.124 -2.652 2.332; H -1.420 -3.915 2.901; O 5.714 0.208 -1.072; H 6.374 0.869 -0.812; H 4.927 0.726 -1.361; O 1.603 3.545 -1.873; H 1.046 3.635 -2.663; H 2.010 4.418 -1.752; O 2.013 2.669 2.423; H 1.544 2.715 3.300; H 2.698 3.354 2.442; O -2.813 -0.966 2.463; H -3.351 -0.502 3.140; H -1.913 -0.590 2.582; O -2.241 3.276 0.940; H -2.629 4.041 0.490; H -1.301 3.212 0.642; O -1.850 2.415 3.507; H -2.640 1.918 3.818; H -2.118 2.873 2.678; O 4.460 -1.115 0.953; H 5.012 -1.238 1.741; H 5.026 -0.651 0.282; O 1.583 -0.801 3.745; H 2.461 -0.390 3.782; H 1.449 -1.209 4.615; O -4.013 0.799 4.283; H -4.070 0.571 5.225; H -4.895 1.137 4.055"}], "run_times": ["a search by a learned potential (OrbMol-v2, with a cheap continuum), with single points by B3LYP-D4 in C-PCM water in PySCF, 3 runs (3 to 29 atoms): 18 to 586 s each on 8 vCPUs (AMD EPYC).", "relaxation of the likeliest forms by B3LYP-D4 in C-PCM water, in PySCF, 3 runs (26 to 29 atoms): 1,035 to 1,950 s each on 16 vCPUs (AMD EPYC, Intel Xeon).", "a search by a learned potential (OrbMol-v2, with a cheap continuum), with single points and forces by B3LYP-D4 in C-PCM water in PySCF, 2 runs (27 to 29 atoms): 683 to 849 s each on 8 vCPUs (AMD EPYC).", "a search by a learned potential (OrbMol-v2, with a cheap continuum and a closed-shell stand-in for the centre), with single points and forces by B3LYP-D4 in C-PCM water in PySCF, 2 runs (26 to 27 atoms): 699 to 794 s each on 8 vCPUs (AMD EPYC, Intel Xeon).", "relaxation of the likeliest forms by B3LYP-D4 in C-PCM water, in PySCF (3 atoms): 17 s on 4 vCPUs (AMD EPYC).", "vibrations by B3LYP-D4 in C-PCM water, in PySCF (3 atoms): 5 s on 4 vCPUs (AMD EPYC).", "def2-TZVPD single points in PySCF, in four functionals in SMD water, and in ωB97M-V also in C-PCM and a vacuum, 10 runs (1 to 26 atoms): 8 to 1,325 s each on 4 vCPUs (AMD EPYC, Intel Xeon).", "def2-TZVPD single points in PySCF, in four functionals in SMD water, and in ωB97M-V also in C-PCM and a vacuum, 2 runs (27 to 29 atoms): 799 to 872 s each on 8 vCPUs (AMD EPYC, Intel Xeon).", "vibrations by B3LYP-D4 in C-PCM water, in PySCF, 5 runs (20 to 26 atoms): 504 to 1,871 s each on 16 vCPUs (AMD EPYC, Intel Xeon).", "a search of outer waters by a learned potential (OrbMol-v2, with a cheap continuum), 7 runs (37 to 62 atoms): 409 to 1,656 s each on 32 vCPUs (AMD EPYC, Intel Xeon).", "relaxation with outer waters by B3LYP-D4 in C-PCM water, in PySCF, 6 runs (59 to 62 atoms): 1,297 to 2,762 s each on 32 vCPUs (AMD EPYC, Intel Xeon).", "a search of outer waters by a learned potential (OrbMol-v2, with a cheap continuum), with a closed-shell stand-in for the centre, 4 runs (57 to 62 atoms): 1,237 to 2,700 s each on 32 vCPUs (AMD EPYC, Intel Xeon).", "def2-TZVPD single points in PySCF, in three functionals in SMD water, 4 runs (57 to 62 atoms): 1,403 to 1,813 s each on 32 vCPUs (AMD EPYC).", "vibrations with outer waters by B3LYP-D4 in C-PCM water, in PySCF, 12 runs (37 to 60 atoms): 590 to 8,672 s each on 32 vCPUs (AMD EPYC, Intel Xeon).", "single point by B3LYP-D4 in C-PCM water, in PySCF (1 atoms): 10 s on 4 vCPUs (AMD EPYC).", "relaxation with outer waters by B3LYP-D4 in C-PCM water, in PySCF, 5 runs (37 to 57 atoms): 219 to 2,008 s each on 16 vCPUs (AMD EPYC, Intel Xeon).", "def2-TZVPD single points in PySCF, in three functionals in SMD water, 3 runs (37 atoms): 510 to 528 s each on 8 vCPUs (AMD EPYC).", "relaxation of the likeliest forms by B3LYP-D4 in C-PCM water, in PySCF, 2 runs (21 to 24 atoms): 750 to 1,225 s each on 8 vCPUs (AMD EPYC)."]}